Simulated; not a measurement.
{"formula": "Er5Ge3C", "space_group": "P6_3/mcm", "property": "optical response and colour of a metal", "method": {"name": "r²SCAN", "program": "our DFT code", "known_error": "In our tests on 21 metals, its reflectance near 633 nm missed the measured one by 4 percentage points in the median, but by 19 to 28 in copper, TiN and AuAl₂, and in an earlier test by 38 in VN."}, "notes": ["The spectrum is that of independent particles, without local fields or spin–orbit coupling. The free electrons' damping isn't calculated, but taken as 0.1 eV. The transitions between bands are smeared by 0.1 eV, and their lifetimes, which would smooth peaks and dips, are left out.", "A reflectance is a flat surface's at normal incidence, and the colour is that of its mirror reflection in daylight. They and ε are means over polarisations. The film is free-standing and has that mean ε, and the sunlight is AM1.5G. The sphere is far smaller than the wavelength, and a value for a range is a mean over photon energy. The dip is the lowest clear local minimum from 390 to 750 nm, and its place is only rough.", "The 4f electrons of Er are held in the core, so every transition from or to them is missing.", "The lowest plasmon is taken as the first energy at which ε₁ rises through zero with an ε₂ under 2, or under 5 if that zero is sharp. The strongest peak of energy loss can lie far higher. Over 8 eV ε₁ often grazes zero, so the plasmon can be many eV wide, and another zero could have counted. Its energy hasn't been tested against measurement.", "The remaining notes are on the crystal's structure and ground state.", "Er is calculated as trivalent, with its 4f electrons held in the core, so their moment and levels are left out. Its PAW file is pslibrary's, regenerated with an added f projector that was set by agreement with VASP."], "values": {"unscreened_plasma_energy_of_free_electrons_eV": 2.03, "least_unscreened_plasma_energy_over_polarisations_eV": 1.2, "polarisation_of_plasmon_and_onset": "along c", "lowest_plasmon_eV": 15.7, "interband_onset_eV": null, "reflectance_percent": {"450 nm": 45, "550 nm": 42, "633 nm": 40, "650 nm": 40}, "permittivity_at_633_nm": {"ε1": 6.7, "ε2": 13}, "dip_in_reflectance": {"wavelength_nm": 650, "reflectance_percent": 40}, "interband_ε2": {"0.5 eV": 23, "0.75 eV": 16, "1 eV": 22, "1.25 eV": 28, "1.5 eV": 18, "2 eV": 13, "3 eV": 11, "5 eV": 8.6}, "colour_CIELAB": {"L*": 72, "a*": -3, "b*": -3, "C*": 4}, "sunlight_absorbed_by_an_opaque_piece_percent": 53, "daylight_through_a_10_nm_film_percent": 30, "width_of_hyperbolic_range_eV": 0.0, "absorption_of_a_small_sphere_in_water_um2_per_um3": {"400 to 700 nm": 15, "700 to 1350 nm": 6.2}, "mean_interband_ε2_from_800_to_2500_nm": 21}, "structure": {"cell": {"a": 8.357, "c": 6.41}, "sites": [["Er", "4d", "1/3", "2/3", 0], ["Er", "6g", 0.2199, 0, 0.25], ["Ge", "6g", 0.5895, 0, 0.25], ["C", "2b", 0, 0, 0]], "relaxed_in": "r²SCAN", "starting_structure": "a calculated one from the Materials Project"}, "ground_state": {"method": "r²SCAN", "program": "our DFT code", "energy_above_hull_meV_per_atom": 15, "magnetic_order_without_4f_moments": "none"}, "notes_on_the_results": {"notes": ["The free electrons' plasma energy is 2.03 eV (1.2 across c and 3.1 along c). The plasmon is given for light polarised along c, where the crystal conducts best. That polarisation's ε₁ first rises through zero at 0.77 eV, but with an ε₂ of 15 that is too damped to count as a plasmon. The lowest zero that is sharp, or has little loss, is the plasmon at 15.70 eV.", "Up to 8 eV, the mean ε₂ of the transitions between bands has local peaks of 28 at 1.2 eV, 18 at 2.5 eV and 9.7 at 5.4 eV. For light polarised along c, the ε₂ of the transitions between bands is already over 1 at 0.3 eV, the lowest energy that is looked at, so no onset is given. A clear window, in which it stays under 1 just above the plasmon, is looked for only where the plasmon lies under 5 eV.", "At 633 nm, depending on the polarisation, it reflects 39% across c and 43% along c, a contrast of 5 points by the unrounded values.", "The absorption of a small sphere of it in water has no strong, clear peak between 0.5 and 5 eV, but rises to 45 μm² per μm³ by 5 eV. The sphere's plasmon needs ε₁ near −3.5 and a small ε₂.", "From 2.51 eV to 3.14 eV, ε₁ is negative for one polarisation and positive for another, and that is the widest of several such stretches. But to count as hyperbolic it has to be larger in size than ε₂ in both, and no such range is 0.05 eV wide. Within that stretch it comes nearest at 2.76 eV, where ε is 3.2 + 12i across c and −3.2 + 12i along c."]}, "run_times": {"this_property": ["Our DFT code, r²SCAN single point with independent-particle optics (18 atoms, 189 k-points, 160 empty bands): 42 min on 4 vCPUs (AMD EPYC)."]}}